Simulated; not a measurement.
{"formula": "YScGaGe", "space_group": "Amm2", "property": "magnetic ground state among collinear orders", "method": {"name": "r²SCAN", "program": "dft", "known_error": "On metals with no moment on V to Ni or in an f shell in our tests, it told rightly whether a magnet has a net moment or is an antiferromagnet in 4 of 7, gave moments to 7 of 18 that have no magnetic order, and made weak magnets' moments several times too large. Its competing phases and elements may have used any of our builds. Put on one zero, their energies agreed within 0.13 meV per atom in nine of ten, but about one magnetic run in fifty ended in another state."}, "notes": ["The moments are spins alone, and a site's is that within a sphere whose radius is about 0.4 of its atom's shortest bond."], "caution": "Some of these results are doubtful; see the notes after them.", "values": {"magnetic_order": "antiferromagnetic", "kind_of_order_is_decided_in_this_method": true, "net_moment_μB_per_formula_unit": 0.0, "site_moments_μB": {"Y": [0.06, -0.06], "Sc": [0.15, -0.15]}, "list_of_orders": [{"order": "the ground state's order (spins opposed in all of the Sc–Sc pairs at 5.63 Å)", "energy_meV_per_magnetic_atom": -11.7}, {"order": "parallel spins (0.1 μB on Sc)", "energy_meV_per_magnetic_atom": -4.6}, {"order": "no moments", "energy_meV_per_magnetic_atom": 0}]}, "structure": {"cell": {"a": 3.903, "b": 4.187, "c": 10.476}, "sites": [["Y", "2a", 0, 0, 0], ["Sc", "2b", 0.5, 0, 0.2785], ["Ga", "2b", 0.5, 0, 0.563], ["Ge", "2a", 0, 0, 0.722]], "relaxed_in": "r²SCAN", "starting_structure": "a calculated one from the Alexandria database"}, "ground_state": {"method": "r²SCAN", "program": "dft", "energy_above_hull_meV_per_atom": 53}, "notes_on_the_results": {"notes": ["By their coarse meshes of k-points, the list's energies can be several meV off.", "Spins are parallel out to 4.19 Å, and opposed in all of the Sc–Sc pairs at 5.64 Å and in none at 5.72 Å. The spins form alternating (001) layers, 5.2 Å apart. Only some starts reach its moments, and DFT often gives such a metal moments that the real one lacks, so this one's may not be real.", "This is the lowest state found from eight collinear starts. The list's distances and energies, per Sc, are from rougher runs with fewer k-points, on the structure relaxed from parallel spins. With the two compared states relaxed and with the full k-points, this state lies 11.0 meV per Sc below the state without moments."]}}